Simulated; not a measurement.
{"formula": "Ca5Ga2Al3Sn", "space_group": "P-6m2", "property": "orbital make-up of the electronic states", "method": {"name": "r²SCAN, with Löwdin's projections of the states", "program": "our DFT code", "known_error": "In our tests on 61 crystals, our DFT code and VASP agreed within 0.05 eV on a centre and 1 point on a share nine times in ten, but another choice of orbitals often changes a share by 10 to 60% of itself, and typically moves a centre by 0.1 eV, or by 0.3 for an early metal's d and 0.7 for a metal's p."}, "notes": ["Our DFT code projects the states on free atoms' orbitals, made orthogonal by Löwdin's method, and our own script averages over energy, so counts and shares are approximate.", "A shell's centre is the mean energy of the middle 80% of its filled states, over all its element's atoms, and its marks are the means around their 10% and 90% points. Its count includes its share of the bonds, so a formally empty shell has one too.", "Energies are from the Fermi level, and states are counted down to −17 eV. A shell may have gaps between its marks, so its centre is a mean and needn't be a level. Weight in a distant band can pull a mark far out, and the centre too.", "Densities of states are of both spins, and are converged to about 5%, except beside narrow peaks and in dips. Those at the Fermi level are averaged over about 0.1 eV, so beside a steep edge they take in its tail.", "The rest of the states lies in shells that aren't named, such as most elements' outer s, or in no orbital, as between the atoms. Most metals' empty p shells aren't projected on, so their neighbours' counts and shares take in part of that weight.", "The empty d shell of Ca is projected on for the shares, and not for the counts.", "The d shell of Ca is wide enough to take in part of the neighbours' states, so its weight at the Fermi level can be too high.", "These states are calculated without spin–orbit coupling, which would split Sn 5p."], "structure": {"cell": {"a": 5.51, "c": 10.251}, "sites": [["Ca", "1a", 0, 0, 0], ["Ca", "2h", "1/3", "2/3", 0.3244], ["Ca", "2i", "2/3", "1/3", 0.1904], ["Ga", "2g", 0, 0, 0.2948], ["Al", "3k", 0.8299, 0.1701, 0.5], ["Sn", "1c", "1/3", "2/3", 0]], "relaxed_in": "r²SCAN", "starting_structure": "a calculated one from the Open Quantum Materials Database"}, "values": {"filled_shells": {"Ga 4s": {"electrons_per_atom": 1.4, "centre_eV": -5.79, "lower_mark_eV": -8.9, "upper_mark_eV": -2.1}, "Ga 4p": {"electrons_per_atom": 3.0, "centre_eV": -2.03, "lower_mark_eV": -4.9, "upper_mark_eV": -0.4}, "Al 3p": {"electrons_per_atom": 2.5, "centre_eV": -3.16, "lower_mark_eV": -7.3, "upper_mark_eV": -0.7}, "Sn 5s": {"electrons_per_atom": 1.7, "centre_eV": -6.96, "lower_mark_eV": -7.4, "upper_mark_eV": -5.1}, "Sn 5p": {"electrons_per_atom": 4.2, "centre_eV": -1.48, "lower_mark_eV": -2.6, "upper_mark_eV": -0.6}}, "states_at_the_fermi_level_per_eV_per_atom": 0.38, "mean_states_per_eV_per_atom_in_ranges_from_the_fermi_level": {"−1.5 to 0 eV": 0.54, "−0.3 to 0 eV": 0.38, "0 to 0.3 eV": 0.29, "0 to 1.5 eV": 0.42}, "shares_at_the_fermi_level_percent": {"Ca 3d": 36, "Ga 4p": 23, "Al 3p": 19, "Sn 5p": 11, "Ga 4s": 2, "the rest": 10}, "states_at_the_fermi_level_per_eV_per_atom_of_its_element": {"Ca 3d": 0.29, "Ga 4s": 0.031, "Ga 4p": 0.48, "Al 3p": 0.26, "Sn 5s": 0.014, "Sn 5p": 0.46}}, "ground_state": {"method": "r²SCAN", "program": "our DFT code", "energy_above_hull_meV_per_atom": 1, "magnetic_order": "none"}, "notes_on_the_results": {"notes": ["Within 1.5 eV of the Fermi level the density of states, per eV and atom and averaged over about 0.1 eV, is highest (0.87) at −1.40 eV. It stays above half of that from −1.83 to −0.53 eV, which reaches beyond those 1.5 eV. Within 1.5 eV of the Fermi level it is lowest (0.085) at +0.45 eV."]}, "run_times": {"this_property": ["Our DFT code, r²SCAN single point with density of states, 2 runs (11 atoms, 256 k-points, 1,372-point k-mesh for the density of states): 20 to 28 s each on 16 vCPUs (AMD EPYC).", "Of these, the runs added for the analysis of the shells (methods run: r²SCAN) used 5.3 vCPU-minutes.", "Of these, the runs added for the analysis of the Fermi level (methods run: r²SCAN) used 7.5 vCPU-minutes.", "A calculation may also rest on runs that weren't added for it."]}}